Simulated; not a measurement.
{"material": "amorphous Hf₃₇La₃₁Al₂₅Zr₇ oxynitride with 22% N", "nominal_atomic_percent": {"Al": 9.81, "Hf": 14.51, "La": 12.16, "N": 13.37, "O": 47.41, "Zr": 2.75}, "how_its_cells_were_made": "The learned potential PET-MAD-S 1.6 cooled 6 melts of about 99 atoms (starting temperature 4300 to 4500 K) at 94 to 99 K/ps, with its pressure corrected to DFT's, to 45% of their starting temperature, and then to 300 K in a few ps. VASP, in r²SCAN+rVV10 without spin, then relaxed each glass's atoms and volume at 0 K. Springs kept the hot anions from pairing. So fast a quench leaves more disorder than a real glass has, and the composition may really crystallise or unmix.", "cell": "Number 2 of 6. One cell's values scatter about the glass's.", "atoms_in_the_cell": {"Al": 9, "Hf": 14, "La": 12, "N": 13, "O": 46, "Zr": 3}, "structure": {"method": "A learned potential's quench, last relaxed in r²SCAN+rVV10 by our DFT code.", "cubic_cell_side_angstrom": 11.176, "positions_angstrom": {"Al": [[9.85, 4.14, 3.49], [3.35, 8.12, 2.08], [8.47, 0.18, 5.51], [6.08, 4.82, 0.52], [5.82, 7.61, 0.33], [8.41, 9.48, 11.0], [5.48, 6.5, 3.19], [1.81, 1.89, 11.0], [4.53, 1.12, 4.86]], "Hf": [[1.15, 3.86, 8.31], [6.2, 3.99, 8.57], [9.45, 9.64, 7.81], [11.07, 7.43, 9.2], [0.71, 10.6, 10.0], [4.14, 10.25, 10.74], [0.61, 8.35, 1.02], [6.19, 10.57, 7.18], [7.56, 6.89, 9.04], [4.99, 7.99, 8.19], [1.1, 6.15, 3.21], [10.92, 8.4, 5.19], [1.37, 3.13, 5.18], [0.67, 0.19, 6.43]], "La": [[9.75, 0.92, 1.29], [6.17, 10.29, 2.71], [8.7, 7.15, 2.49], [3.09, 8.94, 5.49], [2.9, 5.95, 10.59], [1.9, 0.26, 3.05], [3.93, 5.35, 6.05], [3.61, 1.39, 8.18], [3.96, 3.44, 2.52], [9.57, 4.75, 10.66], [9.15, 4.99, 6.52], [9.15, 1.72, 8.81]], "N": [[7.1, 5.05, 10.15], [7.54, 8.6, 7.72], [2.55, 0.32, 10.29], [10.83, 0.02, 8.26], [5.13, 0.9, 6.53], [6.27, 6.31, 1.54], [10.87, 8.26, 7.28], [7.18, 10.18, 5.03], [9.36, 6.2, 8.76], [2.1, 6.78, 1.54], [4.68, 8.83, 1.04], [4.96, 10.01, 8.87], [1.37, 8.58, 10.23]], "O": [[2.12, 4.5, 3.78], [8.4, 1.73, 4.81], [6.01, 2.21, 9.51], [2.42, 10.76, 7.0], [0.09, 1.48, 10.68], [1.34, 7.15, 4.96], [1.81, 4.6, 6.59], [3.1, 2.16, 4.59], [10.93, 7.94, 2.99], [10.76, 4.11, 4.98], [10.38, 7.04, 0.19], [9.45, 2.83, 2.46], [8.1, 0.2, 7.31], [2.17, 2.09, 1.53], [5.58, 1.91, 3.69], [9.71, 9.13, 9.78], [9.1, 7.38, 5.04], [5.31, 8.8, 6.31], [4.01, 7.5, 3.59], [5.23, 0.37, 0.58], [2.15, 9.38, 2.14], [8.63, 2.56, 10.92], [10.4, 3.65, 8.38], [4.34, 3.89, 7.8], [6.21, 6.12, 7.6], [8.1, 0.02, 10.64], [8.22, 4.56, 4.02], [7.74, 3.51, 7.49], [1.07, 9.94, 4.86], [4.33, 4.5, 0.39], [1.38, 2.13, 7.08], [8.37, 9.34, 1.59], [5.09, 5.0, 4.01], [4.03, 10.79, 3.99], [2.2, 3.21, 9.87], [4.94, 7.09, 10.0], [10.57, 5.35, 2.48], [6.45, 3.3, 1.42], [7.29, 8.15, 10.65], [0.02, 10.3, 0.78], [3.39, 7.27, 7.38], [0.96, 5.67, 9.26], [6.67, 7.66, 3.78], [9.91, 10.32, 5.74], [7.53, 0.98, 2.05], [0.48, 1.38, 4.68]], "Zr": [[7.29, 8.28, 5.58], [7.45, 2.67, 3.36], [6.77, 1.64, 0.14]]}}, "density": {"method": "The volume that VASP's r²SCAN+rVV10 gave after the learned potential's quench.", "known_error": "It was 4% from the measured density (root mean square) in 45 oxide glasses and dense films.", "g_per_cm3": 6.66}, "thermal_conductivity": {"method": "Calculated by the harmonic theory of Allen and Feldman, in r²SCAN+rVV10 without spin, by our plane-wave PAW DFT code. That relaxed the cell's atoms again at its volume, to 0.003 eV/Å, and found its force constants by perturbation theory, at 500 eV and Γ. They were interpolated to 4×4×4 wavevectors, with the long-ranged forces of the Born charges. A mode's diffusivity sums its couplings to the others by the heat flux, and we gave that sum's delta function a Gaussian's standard deviation of 1.1 meV, which is four spacings of the lower half of the modes. The modes have Bose–Einstein statistics, and the structure is frozen at every temperature. Anharmonicity, the long free paths of sound waves, any electrons' heat and a film's interfaces are left out.", "known_error": "It usually reads low, and it failed its check on films. For about 55 bulk oxide glasses at room temperature, it gave a median 0.8 of the measured value, and 0.65 to 1.1 for eight in ten. About a quarter of those were measured as diffusivities, which we multiplied by our own heat capacities. For 19 oxide and nitride films the median was 0.8 too, but that range was 0.5 to 1.6, and it predicted the changes between one laboratory's films no better than assuming none. In–Zn and In–Ga–Zn oxides read 0.45 to 0.75, and no oxide of Hf or Zr could be checked. Other temperatures are nearly unchecked, and the cold values can be much lower still, as Si₃N₄'s was at 100 K.", "at_300_k_w_per_m_k": 0.683, "along_x_y_and_z_at_300_k_w_per_m_k": [0.681, 0.739, 0.629], "by_temperature_w_per_m_k": {"100 K": 0.355, "150 K": 0.479, "200 K": 0.57, "250 K": 0.636, "300 K": 0.683, "400 K": 0.742, "500 K": 0.775, "600 K": 0.794}}, "dielectric_response": {"method": "Perturbation theory in r²SCAN+rVV10 by our DFT code, on a shifted 2×2×2 mesh, with the ions' part from the harmonic modes at Γ. One soft mode can dominate that part in a cell.", "known_error": "These weren't themselves checked against measurements. In 356 oxide cells both constants were a median 2% above those of a method in VASP, whose static constant erred by about 25% against measured oxides. That one was 1.6 to 1.8 times too high for five of nine films with much La or Zr, and only 0.4 to 0.6 of the four highest measured constants, those of Nb₂O₅, SrTa₂O₆, LaLuO₃ and a bismuth borate.", "electronic_dielectric_constant": 4.39, "static_dielectric_constant": 20.3, "mean_born_charges_e": {"Al": 2.71, "Hf": 4.42, "La": 4.17, "N": -2.93, "O": -2.45, "Zr": 4.83}}, "run_times": ["r²SCAN+rVV10 relaxation, perturbation theory with a field and Allen–Feldman sums in our DFT code (97 atoms): 736 s on 16 vCPUs (AMD EPYC)."]}